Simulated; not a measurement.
{"material": "amorphous SiO₂/largely crystalline HfO₂ with an oxide layer of 75% Lu and 25% Ho", "family": "dipole layers between amorphous silica and largely crystalline hafnia", "design": {"dopant": "Ho", "codopant": "Lu", "share": 75}, "added_cations_1e14_per_cm2": {"Ho": 1.81, "Lu": 5.44}, "method": "Learned potentials made this structure. NEP89 quenched the two films, and PET-MAD relaxed them, and then, with every mass set to 25 u, melted the middle of the stack at 5000 K, held it at 3200 K for 4.5 ps, cooled it to 1400 K in 9 ps and then to 100 K, and relaxed it. r²SCAN in our DFT code at 500 eV (PAW, Γ point, dipole correction) then relaxed it for up to 12 steps, towards 0.12 eV/Å. Atoms tagged 0 stayed where the potentials put them, and those tagged 2 moved as one body. The undoped stacks' and crystalline oxides' values were calculated beforehand in our DFT code, with the same PAW files. A threshold shift is the vacuum step of a blank, which is the same stack with a layer of HfO₂, less this stack's. The learned potential is poor for open 4f shells, so it melted Y in place of Ho, and only the DFT relaxation tells the two apart. There Ho is trivalent, with its 4f electrons held in the core, so their levels are left out of the gap.", "check_against_measurements": "This method missed its check: for six elements, differences between mean shifts were 0.32 V off, where 0.25 was allowed and predicting no change gives 0.44. That supports a large change's direction, and not its size. The other quantities are unchecked. No measured shift was compared for Ho. No measured shift was compared for Lu.", "limits": "There is no silicon channel, gate metal or fixed charge, and the layer was put at the interface by hand. The potentials have no explicit long-range electrostatics. PET-MAD's energies favour large dipoles more than r²SCAN's do, so it probably exaggerates differences between layers. The slab's free faces can set its gap. The melt's height is fixed by an assumed volume for each oxide, which the added thickness mostly repeats.", "note": "This is one small glass. Its step scatters from glass to glass by 0.6 to 1.2 V, depending on the layer, so only the mean of many is a prediction. A state's shares are as our DFT code divides it among the atoms, and another division would give other shares.", "caution": "Some of these results are doubtful; see the notes after them.", "zero_of_the_shifts": "The blank only adds HfO₂ to HfO₂, which should shift nothing, yet its vacuum step lies 0.26 ± 0.05 V from that of the stack with no layer, for an unknown cause. So the zero of these shifts is unsure by about that much, and those from the blank were mostly more negative than the measured ones. This layer's mean shift is negative from the blank and positive from the stack with no layer, so the calculation doesn't show which way it moves a threshold.", "threshold_shift_of_all_cells_V": {"mean": -0.136, "standard_error": 0.077, "cells": 128, "mean_from_the_stack_with_no_layer": 0.129}, "r2SCAN": {"vacuum_step_hafnia_less_silica_eV": -1.977, "slab_gap_eV": 4.089, "highest_filled_state_shares": {"Si": 0.02, "O": 0.89, "Hf": 0.02, "Lu": 0.08, "Ho": 0.0}, "lowest_empty_state_shares": {"Si": 0.0, "O": 0.39, "Hf": 0.61, "Lu": 0.0, "Ho": 0.0}, "threshold_shift_V": 0.002, "largest_force_left_eV_per_angstrom": 0.052, "dopants": {"Ho": {"effective_coordination_number": 5.88, "oxygen_bond_angstrom": 2.304, "share_of_its_oxygens_on_Si": 0.36, "share_of_its_oxygens_on_Hf": 0.82}, "Lu": {"effective_coordination_number": 4.78, "oxygen_bond_angstrom": 2.154, "share_of_its_oxygens_on_Si": 0.48, "share_of_its_oxygens_on_Hf": 0.64}}, "Si_O_Si_bridges": 39, "oxygens_on_one_Si": 18, "O_O_bonds": 0}, "structure_from_the_learned_potentials": {"cell_angstrom": [10.5, 10.5, 29.0], "elements": "Si Si O O O Si O Si Si O O Si O O Si O O O O O O Si O O Si Si Si Si O O O Si O O O O Si O Si O O O O O Si O O O Si O O Si O Si O O Si O O O Si O Si O O O O O Si O Si O O O O Hf O Hf O Hf O O Hf O Hf Hf O O Hf O O O Hf O Hf O Hf O O O Hf O Hf O Hf Hf O Hf O O O O O O O O O O O O Hf O O O O Hf Hf O O Hf O O O Hf Hf Hf O Hf O O Hf O O O O Lu O Lu O Lu O O Lu Ho Lu O O O Ho O Lu O O O", "tags": "01101100010001111011011010111101100111011111110010010011101000001100010021211111222212222112121221111122111221211121212122121212122221222111221111111111111111111111", "positions_angstrom": [[5.265, 9.789, 6.244], [7.47, 5.825, 9.338], [7.75, 6.151, 14.882], [4.364, 3.748, 6.649], [8.555, 5.325, 10.417], [1.102, 7.304, 11.502], [2.082, 4.79, 7.299], [4.171, 7.804, 8.257], [0.012, 1.104, 6.971], [8.1, 7.868, 12.027], [4.382, 6.175, 7.977], [0.307, 8.926, 5.979], [2.952, 1.602, 7.454], [1.043, 4.868, 14.049], [9.225, 8.826, 11.379], [5.402, 7.202, 15.679], [5.871, 7.193, 13.061], [5.263, 8.869, 7.621], [10.148, 3.42, 11.26], [0.029, 8.298, 12.195], [6.665, 4.502, 8.769], [2.99, 9.315, 10.45], [1.812, 2.916, 9.209], [0.81, 10.486, 6.082], [0.097, 0.426, 16.628], [8.231, 9.89, 6.216], [7.823, 5.446, 16.38], [6.546, 7.786, 11.607], [2.909, 4.206, 12.333], [1.568, 1.144, 12.389], [0.596, 0.721, 8.469], [6.648, 7.308, 14.564], [2.215, 6.834, 12.604], [3.448, 6.298, 5.608], [4.139, 8.991, 5.318], [8.941, 10.424, 11.644], [3.062, 0.753, 12.649], [6.943, 2.378, 10.65], [2.056, 1.378, 8.787], [3.362, 9.716, 12.015], [9.313, 8.411, 9.793], [7.188, 1.261, 13.853], [6.489, 6.838, 10.241], [5.422, 3.822, 13.121], [10.06, 4.724, 10.368], [4.165, 1.809, 12.041], [1.498, 8.148, 5.188], [10.365, 4.466, 8.776], [2.404, 5.363, 13.354], [6.758, 9.815, 5.557], [2.825, 8.132, 7.399], [6.031, 3.298, 9.7], [8.307, 6.558, 8.068], [2.994, 7.885, 5.791], [4.088, 8.329, 9.778], [2.789, 0.271, 9.743], [4.322, 3.483, 12.025], [8.932, 0.849, 6.608], [1.649, 0.071, 16.254], [9.318, 9.075, 5.29], [3.603, 5.219, 6.869], [0.397, 2.699, 6.86], [4.455, 2.186, 7.255], [5.073, 0.924, 6.418], [4.822, 3.961, 10.574], [0.54, 5.956, 10.842], [5.297, 2.321, 8.654], [10.45, 8.149, 7.398], [1.056, 3.74, 7.969], [6.023, 9.293, 11.452], [9.045, 8.014, 8.227], [8.076, 9.159, 7.649], [2.118, 5.724, 23.752], [7.347, 4.183, 18.512], [9.114, 5.724, 23.749], [7.388, 5.802, 19.698], [9.076, 9.778, 20.163], [2.332, 3.596, 18.059], [9.122, 4.424, 16.385], [4.157, 5.901, 19.692], [9.107, 2.914, 23.808], [2.113, 0.473, 23.758], [0.365, 1.765, 23.386], [0.369, 0.512, 21.803], [5.785, 3.042, 17.796], [9.121, 9.603, 22.289], [9.119, 0.475, 23.76], [0.364, 3.238, 22.0], [3.866, 7.014, 23.384], [7.495, 1.794, 17.646], [0.563, 7.315, 18.433], [5.616, 8.164, 23.811], [7.349, 0.548, 19.542], [5.612, 0.473, 23.745], [0.244, 5.775, 19.672], [7.374, 0.506, 21.802], [2.117, 4.351, 22.281], [7.353, 9.664, 17.998], [2.247, 4.978, 19.953], [4.187, 4.7, 17.94], [3.521, 6.154, 16.338], [5.843, 7.082, 19.472], [9.111, 4.349, 22.283], [7.352, 5.76, 21.802], [9.067, 3.164, 18.346], [3.871, 0.8, 19.678], [1.926, 1.981, 19.519], [5.609, 4.353, 22.285], [2.118, 2.916, 23.809], [3.871, 2.15, 18.019], [2.116, 8.166, 23.81], [9.395, 10.256, 15.853], [2.083, 9.893, 20.135], [3.67, 10.167, 18.019], [7.37, 8.484, 21.999], [6.494, 4.476, 16.271], [5.611, 5.722, 23.763], [3.565, 7.276, 18.246], [3.854, 0.504, 21.797], [9.149, 1.749, 19.738], [5.617, 9.595, 22.281], [5.609, 2.914, 23.809], [9.141, 4.483, 20.164], [3.867, 8.48, 21.992], [9.02, 6.97, 19.957], [3.861, 1.764, 23.378], [3.593, 0.97, 16.231], [3.863, 3.228, 21.984], [2.205, 2.7, 16.161], [7.365, 7.013, 23.386], [0.369, 8.484, 21.989], [0.37, 5.761, 21.797], [7.359, 3.234, 21.99], [0.428, 0.664, 19.794], [0.369, 7.017, 23.38], [2.118, 9.602, 22.283], [3.87, 5.757, 21.8], [0.446, 3.683, 15.507], [5.592, 4.624, 20.229], [0.356, 4.136, 18.431], [7.362, 1.767, 23.38], [9.121, 8.164, 23.812], [0.14, 10.052, 18.093], [5.04, 9.947, 15.96], [10.349, 1.969, 17.111], [9.129, 8.396, 18.435], [7.158, 8.804, 14.665], [10.144, 1.754, 12.408], [10.005, 2.504, 14.33], [7.287, 0.099, 15.712], [1.722, 8.33, 10.408], [3.469, 0.437, 14.193], [1.995, 8.758, 17.738], [4.112, 8.714, 14.319], [6.871, 0.668, 11.842], [7.894, 6.577, 17.561], [5.349, 2.15, 15.958], [2.756, 7.966, 15.849], [5.387, 8.675, 17.944], [5.732, 1.852, 19.572], [6.604, 3.165, 14.546], [3.562, 5.669, 14.43], [1.886, 5.15, 16.73], [5.525, 9.89, 20.05]]}, "structure_after_r2SCAN": {"cell_angstrom": [10.5, 10.5, 29.0], "elements": "Si Si O O O Si O Si Si O O Si O O Si O O O O O O Si O O Si Si Si Si O O O Si O O O O Si O Si O O O O O Si O O O Si O O Si O Si O O Si O O O Si O Si O O O O O Si O Si O O O O Hf O Hf O Hf O O Hf O Hf Hf O O Hf O O O Hf O Hf O Hf O O O Hf O Hf O Hf Hf O Hf O O O O O O O O O O O O Hf O O O O Hf Hf O O Hf O O O Hf Hf Hf O Hf O O Hf O O O O Lu O Lu O Lu O O Lu Ho Lu O O O Ho O Lu O O O", "tags": "01101100010001111011011010111101100111011111110010010011101000001100010021211111222212222112121221111122111221211121212122121212122221222111221111111111111111111111", "positions_angstrom": [[5.265, 9.789, 6.244], [7.46, 5.83, 9.31], [7.682, 6.187, 14.642], [4.364, 3.748, 6.649], [8.523, 5.345, 10.414], [1.051, 7.341, 11.438], [2.082, 4.79, 7.299], [4.171, 7.804, 8.257], [0.012, 1.104, 6.971], [8.02, 7.872, 11.969], [4.382, 6.175, 7.977], [0.307, 8.926, 5.979], [2.952, 1.602, 7.454], [0.977, 4.989, 13.903], [9.175, 8.812, 11.353], [5.38, 7.284, 15.529], [5.752, 7.28, 12.928], [5.263, 8.869, 7.621], [10.102, 3.446, 11.254], [-0.028, 8.294, 12.182], [6.665, 4.502, 8.769], [2.945, 9.299, 10.389], [1.813, 2.913, 9.21], [0.81, 10.486, 6.082], [0.069, 0.467, 16.356], [8.231, 9.89, 6.216], [7.763, 5.474, 16.134], [6.479, 7.824, 11.488], [2.781, 4.224, 12.171], [1.497, 1.096, 12.163], [0.596, 0.721, 8.469], [6.599, 7.38, 14.39], [2.226, 6.902, 12.486], [3.448, 6.298, 5.608], [4.139, 8.991, 5.318], [8.88, 10.41, 11.559], [2.998, 0.774, 12.473], [6.936, 2.465, 10.642], [2.056, 1.378, 8.787], [3.335, 9.708, 11.943], [9.31, 8.391, 9.785], [7.233, 1.356, 13.664], [6.449, 6.858, 10.15], [5.273, 3.854, 13.002], [10.028, 4.743, 10.353], [4.067, 1.845, 11.849], [1.498, 8.148, 5.188], [10.365, 4.466, 8.776], [2.357, 5.41, 13.198], [6.758, 9.815, 5.557], [2.825, 8.132, 7.399], [6.0, 3.333, 9.674], [8.307, 6.558, 8.068], [2.994, 7.885, 5.791], [4.037, 8.274, 9.784], [2.822, 0.255, 9.687], [4.202, 3.512, 11.882], [8.932, 0.849, 6.608], [1.625, 0.12, 16.007], [9.318, 9.075, 5.29], [3.603, 5.219, 6.869], [0.397, 2.699, 6.86], [4.455, 2.186, 7.255], [5.073, 0.924, 6.418], [4.755, 4.022, 10.467], [0.501, 5.978, 10.814], [5.297, 2.321, 8.654], [10.45, 8.149, 7.398], [1.056, 3.74, 7.969], [5.978, 9.329, 11.296], [9.045, 8.014, 8.227], [8.076, 9.159, 7.649], [2.077, 5.748, 23.462], [7.315, 4.21, 18.259], [9.073, 5.748, 23.459], [7.353, 5.838, 19.419], [9.034, 9.793, 19.879], [2.315, 3.64, 17.851], [9.021, 4.413, 16.11], [4.128, 5.958, 19.425], [9.066, 2.938, 23.518], [2.072, 0.497, 23.468], [0.324, 1.789, 23.096], [0.328, 0.536, 21.512], [5.745, 3.087, 17.57], [9.079, 9.627, 21.999], [9.078, 0.499, 23.47], [0.323, 3.262, 21.71], [3.825, 7.038, 23.094], [7.463, 1.821, 17.395], [0.527, 7.336, 18.152], [5.574, 8.188, 23.521], [7.319, 0.566, 19.271], [5.57, 0.497, 23.455], [0.208, 5.803, 19.378], [7.332, 0.53, 21.512], [2.076, 4.375, 21.991], [7.31, 9.688, 17.72], [2.204, 5.004, 19.684], [4.169, 4.75, 17.703], [3.521, 6.188, 16.123], [5.819, 7.109, 19.166], [9.07, 4.373, 21.992], [7.311, 5.784, 21.512], [9.026, 3.177, 18.103], [3.839, 0.824, 19.413], [1.884, 2.003, 19.279], [5.568, 4.378, 21.995], [2.077, 2.94, 23.519], [3.845, 2.208, 17.812], [2.075, 8.19, 23.52], [9.37, 10.348, 15.541], [2.032, 9.904, 19.844], [3.646, 10.207, 17.757], [7.329, 8.508, 21.709], [6.4, 4.556, 16.055], [5.57, 5.746, 23.473], [3.519, 7.342, 18.025], [3.813, 0.528, 21.507], [9.103, 1.773, 19.506], [5.575, 9.619, 21.991], [5.567, 2.938, 23.519], [9.116, 4.505, 19.88], [3.826, 8.504, 21.702], [8.991, 6.993, 19.7], [3.82, 1.788, 23.088], [3.564, 1.031, 16.008], [3.822, 3.252, 21.694], [2.187, 2.756, 15.97], [7.324, 7.037, 23.096], [0.328, 8.508, 21.699], [0.329, 5.785, 21.507], [7.317, 3.258, 21.7], [0.381, 0.688, 19.492], [0.328, 7.042, 23.09], [2.076, 9.626, 21.993], [3.829, 5.781, 21.51], [0.448, 3.783, 15.361], [5.551, 4.656, 19.948], [0.306, 4.184, 18.102], [7.32, 1.791, 23.09], [9.08, 8.188, 23.522], [0.082, 10.044, 17.799], [5.02, 10.0, 15.71], [10.339, 1.966, 16.962], [9.084, 8.406, 18.158], [7.156, 8.854, 14.491], [10.073, 1.723, 12.329], [10.142, 2.477, 14.236], [7.249, 0.175, 15.514], [1.632, 8.386, 10.34], [3.421, 0.509, 14.013], [1.957, 8.796, 17.473], [4.061, 8.773, 14.113], [6.835, 0.686, 11.702], [7.88, 6.601, 17.305], [5.333, 2.197, 15.736], [2.738, 7.997, 15.604], [5.341, 8.72, 17.664], [5.709, 1.862, 19.323], [6.589, 3.256, 14.321], [3.552, 5.649, 14.25], [1.885, 5.206, 16.524], [5.486, 9.9, 19.769]]}, "notes_on_the_results": {"known_limit": "Where our DFT code holds a lanthanide's 4f shell in the core, it uses pslibrary's PAW files with an added f projector. That projector was set by agreement with VASP, so a repeat in VASP isn't wholly independent. "}, "run_times": ["melt and quench of 2 cells with the learned potential PET-MAD, 64 runs (164 atoms): 2,231 to 6,120 s each on 4 vCPUs (AMD EPYC, Intel Xeon).", "r²SCAN relaxation in our DFT code, 128 runs (164 atoms): 119 to 1,340 s each on 16 vCPUs (AMD EPYC, Intel Xeon).", "HSE06 single point in our DFT code, 4 runs (164 atoms): 562 to 1,025 s each on 16 vCPUs (AMD EPYC, Intel Xeon)."]}